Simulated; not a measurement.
{"film": "amorphous In₂O₃ (in cells of 150 atoms)", "defect": "one H in an oxygen vacancy", "series": "Single H atoms in oxygen vacancies in amorphous In₂O₃ (in cells of 150 atoms), from site to site", "method": "Plane-wave PAW DFT in our DFT code, at the one k-point (¼, ¼, ¼) and at the film's own fixed lattice. r²SCAN found the structures, with the middle of a smooth cutoff at 330 eV in the searches and then at 540 eV. HSE06, DD-PBE0 and HISS are single points at those structures, at 510 eV. DD-PBE0 has 1/ε∞ = 0.238 of exact exchange, by the film's calculated ε∞, and HISS is a double range-separated hybrid. An even number of electrons was relaxed without spin, and then tested for a lower magnetic state in r²SCAN, but in the hybrids only at saddles with a narrow gap. \"HSE06, relaxed\" is no single point, but has each structure converged again in HSE06. At each charge DFT relaxed starting structures about the site, and for a full shell that stayed there a learned potential proposed more. The lowest form at the site was taken, which needn't be the lowest in the cell. Where hops were searched, it then settled, step by step, into any lower minimum that it reaches with its electrons kept, either over less than 0.2 eV or, if that minimum is no hop away, by a way no higher than its lowest hop. Values are for the settled form unless they say otherwise. Only forms with the H on metal were searched, and a hydroxyl beside trapped electrons may lie lower, as one did by 1.1 eV in r²SCAN in a cell of amorphous SnO₂. Further electrons count as the defect's if a metal within 4.2 Å of the H has a good share of them, so their trap may be a new bond beside it. Some starts at −1 moved metals, an O or the H by 1 to 3 Å to make room for one, and how fast such a form arises is unknown. The learned potential followed up only the first round of those starts, and only where that gave a new or lower form. A formation energy has the Fermi level at the conduction edge, counts O from ½O₂ and H from ½H₂ at rest, and has Kumagai and Oba's correction for a charge's images. A level (q/q′) is the Fermi level at which those charges tie. Levels are counted from the same method's conduction edge in the perfect cell, with its atoms at rest, so a negative one is in the gap and a positive one in the band. That edge is at Γ, from a 2×2×2 mesh. Electrons that spread over more than a quarter of the atoms are the band's, and give no value. Atoms' shares and charges, lengths and harmonic wavenumbers are r²SCAN's. A free energy adds the ideal gas and three modes for each atom that comes or goes, and no other change in the film's vibrations or edges. To see whether the glass itself had relaxed, each full shell's form was undone, with any missing O put back in the best of up to 25 holes. A form one hop away wasn't, and may include such a gain. It's the end of one of the lowest few hops, and others may end lower. A metal counts as bonded to O and to H within 2.65 and 2.45 Å for In. A bond to O is broken or made if it passes that by 0.15 Å on both sides. Coordinates are in Å from the O, the vacant site, the H or the middle of two H.", "film's_making": "The film is modelled by 6 cubic and periodic cells of 150 atoms, with no surface and no hydrogen of their own. They're fully oxidised (In at +3), so no cation dopes them, and they have no carriers. A learned potential cooled each from a melt, at 30 K/ps from 1,900 to 700 K, at no pressure. 6 more of this film's cells were dropped for beginning to crystallise. r²SCAN relaxed the cells to zero pressure, though a cube keeps a shear stress, mostly of 1 to 2 GPa, and aged them: it put a vacancy (neutral, and +2) or a proton at each O, or a hydride beside each metal atom, relaxed, undid that and relaxed again, and kept forms that were over 0.04 eV lower with no O–O or metal–metal bond. A wider search can still find lower ones. A sputtered or ALD film isn't made so, and its structure may differ.", "known_errors": "A random sample of defects was repeated, across some tens of amorphous oxides of In or Sn with various other cations. At the same structures, 34 r²SCAN levels differed in VASP by 0.03 eV, and 70 formation energies by 0.05 (root mean squares; 2 and 4% of the gap). From each method's conduction edge, 136 levels lay on average 0.53 eV higher in r²SCAN than in the RPA with G₀W₀'s edge, and 0.38 higher in HSE06 (20 and 14% of G₀W₀'s gap). DD-PBE0's and HISS's differed from the RPA's by 2 and 4% of it (root mean squares), though their gaps are 19 and 23% wider. None of those was a one-electron level, or that of a hydroxyl's own search. The following tests are of the same methods in amorphous In–Ga–Zn oxides, and not in this film. At 34 sites r²SCAN's search was repeated with twice the effort and another seed. Of their 60 forms, 49 kept their energy within 0.05 eV. Seven came out lower, by up to 0.4 eV (about 30% of r²SCAN's gap), and four higher, by up to 0.75. Forms in five compositions were relaxed again in cells eight times as large, in r²SCAN at the lower cutoff and with no new search. Some bare vacancies then gave their electrons to the band, and fell by 0.4 to 1.5 eV (30% of r²SCAN's gap or more), so the small cell can hold forms that a film wouldn't. They were all three neutral ones whose filled level lay within 0.3 eV of the conduction edge, three of 13 from there to 0.7, and seven of nine at +1 within 0.6, but none of 13 deeper forms. With electrons kept at the defect, 39 levels moved by 0.05 eV (root mean square; 4% of that gap), and 81 formation energies by 0.06, but 20 others, in which more than five atoms move over 0.5 Å, by 0.18 (15%). Those tests were made before starts that rearrange the film were added at −1. With about twice the starts, that form's energy then stayed within 0.05 eV at 11 of 16 sites, fell at two, by up to 0.7 eV (about half of r²SCAN's gap), and rose at three, by up to 0.5. In cells eight times as large, 20 forms with two electrons trapped beside one H were relaxed again too. Five of the nine whose filled level lay over r²SCAN's conduction edge or within 0.3 eV of it gave them to the band, but none of 11 deeper ones. With their electrons kept, their levels moved by 0.05 eV (root mean square; 3% of r²SCAN's gap).", "lab_check": "Nothing that this method gives for defects in this film has been checked against measurements. Against six measured amorphous oxides with Sn or Mg, HSE06's gaps were on average 31% too narrow, and HISS's and DD-PBE0's 12 and 15% off (root mean squares). What follows is of the same method in oxides of In, Ga and Zn alone. We found no measured thermodynamic level or formation energy of this defect in an amorphous film, so those and their trends with composition are unchecked. In crystalline ZnO, r²SCAN makes H on an O site a shallow donor, as is observed. Five of hydrogen's harmonic wavenumbers in crystalline ZnO and In₂O₃ were 5.3% from measured ones in r²SCAN (root mean square, with the stretches' anharmonicity taken out), which just misses our bar of 5%. This defect's two were 8% low and 5% high. HSE06's gap of amorphous InGaZnO₄ is 21% under measured ones, and DD-PBE0's and HISS's are 8 to 9% over.", "cell": {"atoms": "In60 O90", "side_Å": 12.61, "film's_density_g/cm³": 7.01}, "site": "cell 2, site 129 (In4), an O that was chosen at random, apart from its cell's others", "that_O_in_the_perfect_film": {"its_metals_(and_how_many_O_each_has)": "In at 2.20 Å (5 O), In at 2.21 Å (6 O), In at 2.25 Å (6 O), In at 2.26 Å (6 O)", "Bader_charge_e": -1.27, "electron's_potential_energy_over_the_mean_at_O_eV": 0.1, "atoms_within_3.5_Å_xyz": "O 0.00 0.00 0.00; In -0.73 -0.81 -1.92; In 1.70 1.18 -0.77; In -1.42 1.74 -0.02; In -0.74 -1.89 0.99; O -2.21 -1.36 -0.46; O -1.72 1.11 -2.11; O -0.19 2.41 1.72; O 0.22 2.78 -1.03; O 0.85 0.50 -2.81; O 1.65 -2.05 1.68; O 0.35 -3.06 -0.54; O 2.89 -0.57 -1.19; In 2.31 -2.35 -0.25"}, "cell's_gap_eV": {"r²SCAN": 0.78, "HSE06": 1.74, "DD-PBE0": 2.32, "HISS": 2.67, "HSE06, relaxed": 1.84}, "calculated_static_permittivity_in_the_correction": 16.6, "charges": [{"charge": "+1", "starting_structures": "24", "hydrogen_is": "H on metal", "hydrogen": [{"nearest_O_Å": 2.606, "its_metals": "In at 1.98 Å (5 O), In at 2.08 Å (4 O)", "Bader_charge_e": -0.49}], "from_the_chosen_site_Å": 0.46, "film's_change": {"furthest_move": "In by 0.48 Å", "bonds_broken": "1 In–O", "bonds_made": "1 In–O"}, "atoms_within_3.5_Å_xyz": "H 0.00 0.00 0.00; In 1.36 1.31 -0.62; In -1.05 -0.60 -1.70; In -1.07 -2.00 1.26; O -2.36 -1.11 -0.11; O 2.52 -0.46 -0.99; O 0.50 0.65 -2.62; O 1.21 -1.87 1.88; In 1.95 -2.25 -0.03; O -0.13 2.88 -0.85; In -2.02 2.27 0.13; O -2.07 1.29 -1.82; O 0.03 -3.11 -0.26; O -0.69 2.51 1.81", "H's_wavenumbers_cm⁻¹": [1092, 863, 609], "formation_energy_eV": {"r²SCAN": 2.4, "HSE06": 2.23, "DD-PBE0": 2.5, "HISS": 2.77, "HSE06, relaxed": 2.26}, "of_which_the_images'_correction_in_r²SCAN_eV": 0.1, "to_add_for_a_free_energy_eV": {"for its O, against 0.2 bar of O₂": {"100 °C": -0.38}, "for its H, against 0.05 bar of H₂": {"100 °C": 0.27, "250 °C": 0.39}, "note": "Those two gases can't be in equilibrium together. In H₂, water sets a far lower potential for O, which wasn't calculated."}}, {"charge": "0", "starting_structures": "4, of which 2 gave electrons to the conduction band", "hydrogen_is": "H on metal", "hydrogen": [{"nearest_O_Å": 2.627, "its_metals": "In at 2.00 Å (4 O), In at 2.03 Å (5 O)", "Bader_charge_e": -0.5}], "trapped_electrons": {"of_the_highest_filled_level": "In with 3 O has 23% (and gains 0.49 e), In with 4 O has 12% (and gains 0.21 e)", "closest_of_those_metals": "In–In at 3.15 Å, against 3.76 in the perfect film"}, "from_the_chosen_site_Å": 0.59, "film's_change": {"furthest_move": "O by 1.46 Å", "move_over_0.5_Å": "4 O and 3 In", "bonds_broken": "7 In–O", "bonds_made": "4 In–O"}, "trapped_electrons'_Kohn–Sham_level_eV": {"r²SCAN": 0.0, "HSE06": -0.46, "DD-PBE0": -1.03, "HISS": -1.02, "HSE06, relaxed": -0.48}, "formation_energy_eV": {"r²SCAN": 5.6, "HSE06": 5.37, "DD-PBE0": 5.37, "HISS": 5.7, "HSE06, relaxed": 5.36}}, {"charge": "−1", "starting_structures": "68, of which 56 gave electrons to the conduction band", "hydrogen_is": "H on metal", "hydrogen": [{"nearest_O_Å": 2.637, "its_metals": "In at 1.95 Å (4 O), In at 2.06 Å (5 O)", "Bader_charge_e": -0.5}], "trapped_electrons": {"of_the_highest_filled_level": "In with 3 O has 21% (and gains 0.76 e), In with 4 O has 13% (and gains 0.40 e)", "closest_of_those_metals": "In–In at 2.83 Å, against 3.76 in the perfect film"}, "from_the_chosen_site_Å": 0.68, "film's_change": {"furthest_move": "In by 1.60 Å", "move_over_0.5_Å": "1 In and 4 O", "bonds_broken": "7 In–O", "bonds_made": "4 In–O"}, "atoms_within_3.5_Å_xyz": "H 0.00 0.00 0.00; In -1.08 -0.46 -1.55; In 1.32 1.50 -0.50; In -1.21 -1.83 1.39; O 2.48 -0.25 -0.86; O -2.49 -0.93 -0.01; O 0.45 0.83 -2.52; In 1.85 -2.03 0.11; O 1.09 -1.61 2.01; O -0.07 -2.87 -0.16; O -0.31 2.89 -0.56; O -2.18 1.39 -1.78; In -2.25 2.19 0.20", "H's_wavenumbers_cm⁻¹": [1098, 983, 658], "trapped_electrons'_Kohn–Sham_level_eV": {"r²SCAN": 0.06, "HSE06": -0.44, "DD-PBE0": -1.0, "HISS": -0.95, "HSE06, relaxed": -0.51}, "formation_energy_eV": {"r²SCAN": 5.92, "HSE06": 5.49, "DD-PBE0": 5.23, "HISS": 5.47, "HSE06, relaxed": 5.44}, "of_which_the_images'_correction_in_r²SCAN_eV": 0.01, "to_add_for_a_free_energy_eV": {"for its O, against 0.2 bar of O₂": {"100 °C": -0.38}, "for its H, against 0.05 bar of H₂": {"100 °C": 0.29}, "note": "Those two gases can't be in equilibrium together. In H₂, water sets a far lower potential for O, which wasn't calculated."}}], "level_(+1/−1)_from_the_conduction_edge_eV": {"r²SCAN": 1.76, "HSE06": 1.63, "DD-PBE0": 1.37, "HISS": 1.35, "HSE06, relaxed": 1.59}, "stable_charge_at_the_conduction_edge,_before_any_hop": {"r²SCAN": "+1", "HSE06": "+1", "DD-PBE0": "+1", "HISS": "+1", "HSE06, relaxed": "+1"}, "those_methods_agree_on_it": true, "notes": ["At charge 0, in r²SCAN, HSE06 and relaxed HSE06, the highest filled level lies over the conduction edge or within 0.6 eV of it, so in a larger cell the band may take its electrons.", "At charge −1, in r²SCAN, the highest filled level lies over the conduction edge or within 0.3 eV of it, so in a larger cell the band may take its electrons."], "note_on_the_runs": "A run of rough relaxations has up to four, with the time of all and the steps of the longest.", "run_times": ["rough r²SCAN relaxations of a search, in our DFT code, 38 runs (150 atoms): 46 to 1,608 s each on 4 vCPUs (AMD EPYC, Intel Xeon).", "relaxations with a learned potential, and not DFT, 2 runs (150 atoms): 5 to 8 s each on one shared H100.", "r²SCAN relaxation and single point, in our DFT code, 5 runs (150 atoms): 137 to 543 s each on 8 vCPUs (AMD EPYC, Intel Xeon).", "single points in HSE06, DD-PBE0, HISS, with the search for lower states, in our DFT code, 3 runs (150 atoms): 735 to 3,782 s each on 16 vCPUs (AMD EPYC).", "HSE06 relaxation and single point, in our DFT code, 3 runs (150 atoms): 365 to 2,274 s each on 16 vCPUs (AMD EPYC, Intel Xeon).", "r²SCAN force constants by finite differences, in our DFT code, 3 runs (150 atoms): 180 to 524 s each on 8 vCPUs (AMD EPYC, Intel Xeon).", "the molecule O₂ in each method, in our DFT code (2 atoms): 202 s on 8 vCPUs (AMD EPYC).", "the molecule H₂ in each method, in our DFT code (2 atoms): 105 s on 8 vCPUs (AMD EPYC).", "single points in HSE06, DD-PBE0, HISS, with the search for lower states, in our DFT code (150 atoms): 45 s on one H100.", "HSE06 relaxation and single point, in our DFT code (150 atoms): 25 s on one H100.", "single points in r²SCAN, HSE06, DD-PBE0, HISS, with the search for lower states, in our DFT code (150 atoms): 3,987 s on 32 vCPUs (Intel Xeon).", "single points in HSE06, with the search for lower states, in our DFT code (150 atoms): 543 s on 32 vCPUs (AMD EPYC)."]}